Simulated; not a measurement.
{"formula": "Sb3O4Cl", "space_group": "P2/c", "property": "refractive index and optical absorption", "method": {"name": "r²SCAN by independent particles, moved to HSE06's gap, without excitons, local fields, phonons or spin–orbit coupling", "program": "dft", "known_error": "In our tests on 54 crystals with direct gaps over 1.2 eV, it missed the refractive index measured below the gap by 3% on average, while Abbe numbers were about a quarter too high, and absorption near the edge was often only half the measured."}, "notes": ["If p, d or f levels of Sb form a band edge, spin–orbit coupling mixes them, which can brighten a weak or forbidden transition, though not one that parity forbids.", "The onsets share the error of HSE06's gap. In our tests on 31 oxides and halides of Zn, Cd, Ga, In, Ge, Sn or Sb, HSE06's gap was nearly always narrower than the measured one, by 0.55 eV on average.", "Coordinates of k are in the reciprocal axes of the conventional cell.", "The remaining notes are on the crystal's structure and ground state.", "The gap in r²SCAN is typically 20 to 30% too narrow, by our tests."], "structure": {"cell": {"a": 9.817, "b": 5.32, "c": 5.643, "beta": 95.22}, "sites": [["Sb", "2e", 0, 0.1796, 0.25], ["Sb", "4g", 0.2931, 0.2939, 0.6995], ["O", "4g", 0.1162, 0.0847, 0.6032], ["O", "4g", 0.2099, 0.4736, 0.9544], ["Cl", "2f", 0.5, 0.2979, 0.25]], "relaxed_in": "r²SCAN", "starting_structure": "a calculated one from the Materials Project"}, "values": {"refractive_index_at_long_wavelengths": 2.16, "electronic_permittivity": 4.65, "refractive_index_at_589_nm": 2.24, "refractive_index_at_589_nm_by_polarisation": {"along b": 2.22, "at 36° from c": 2.24, "at 41° from a": 2.26}, "birefringence_at_long_wavelengths": 0.039, "birefringence_at_589_nm": 0.039, "abbe_number": 19, "onset_of_direct_absorption_at_1_per_μm_eV": 4.18, "onset_above_band_gap_eV": 0.26, "onset_of_direct_absorption_at_10_per_μm_eV": 4.36, "direct_absorption_at_589_nm_per_μm": 0, "efficiency_of_an_ideal_solar_cell_0.5_μm_thick_by_direct_absorption_percent": 0.0}, "ground_state": {"method": "r²SCAN", "program": "dft", "energy_above_hull_meV_per_atom": 4, "magnetic_order": "none"}, "notes_on_the_results": {"notes": ["Every transition is moved up by 0.67 eV, which makes the least direct gap 4.11 eV, as in HSE06. The band gap in HSE06 is 3.92 eV, and without phonons nothing is absorbed between the two.", "The transition across r²SCAN's least direct gap, at the zone-boundary point k = (0, 0.5, 0), is weak: its Kane energy 2|p|²/m is 0.35 eV, as a mean over polarisations. The first transition at that point whose mean Kane energy is 1 eV or more lies 0.77 eV higher.", "The polarisations' onsets lie close together: their spread, from where one reaches 1 per μm to where all do, is 0.06 eV.", "Up to 11 eV, the mean ε₂, smoothed, has peaks of 6.2 at 5.1 eV and 6.7 at 6.5 eV."]}, "run_times": {"this_property": ["HSE06 single point with band energies (16 atoms, 18 k-points, bands at 9 k-points): 28 s on 16 vCPUs (AMD EPYC).", "r²SCAN single point with independent-particle optics, 2 runs (16 atoms, 60 k-points): 18 s (1 k-point for the optics, 29 empty bands) and 5.2 min (58 empty bands) on 4 vCPUs (AMD EPYC).", "Together these used 30 vCPU-minutes."]}}